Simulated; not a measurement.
{"formula": "KBiO2", "space_group": "C2/c", "property": "band gap", "method": {"name": "HSE06, without phonons or spin–orbit coupling, but for the values that name the coupling", "program": "dft", "known_error": "In our tests on 150 semiconductors to which it gave 1 to 4 eV, HSE06 missed the measured gap by 0.3 eV on average, and was up to about 1 eV too narrow in ionic ones."}, "notes": ["The change that spin–orbit coupling makes to the gap is from HSE06 made self-consistent with it.", "Coordinates of k are in the reciprocal axes of the conventional cell."], "caution": "The crystal's structure or ground state is in some doubt; see the notes after the results.", "values": {"band_gap_eV": 2.72, "gap_type": "direct", "valence_top_at": "zone-boundary point k = (0, 1, 0)", "conduction_bottom_at": "zone-boundary point k = (0, 1, 0)", "least_direct_gap_eV": 2.72, "band_gap_with_spin_orbit_eV": 2.69, "least_direct_gap_with_spin_orbit_eV": 2.69}, "structure": {"cell": {"a": 7.855, "b": 7.963, "c": 6.602, "beta": 132.21}, "sites": [["K", "4e", 0, 0.1195, 0.25], ["Bi", "4e", 0, 0.6449, 0.25], ["O", "8f", 0.2167, 0.1854, 0.7768]], "relaxed_in": "r²SCAN", "starting_structure": "a measured one from the Crystallography Open Database"}, "ground_state": {"method": "r²SCAN", "program": "dft", "energy_above_hull_meV_per_atom": 0, "band_gap_eV": 2.15, "band_gap_with_spin_orbit_eV": 2.1, "magnetic_order": "none"}, "notes_on_the_results": {"notes": ["The remaining notes are on the crystal's structure and ground state.", "Its cell's c ends 11% longer than in the measured structure from which it began, which is beyond the usual error."]}, "run_times": {"this_property": ["HSE06 single point with band energies, 2 runs (8 atoms): 5 s (3×3×3 k-mesh, bands at 1 k-point) and 13 s (60 k-points, bands at 2 k-points) on 16 vCPUs.", "HSE06+SOC single point with band energies (8 atoms, 3×3×3 k-mesh, bands at 1 k-point): 28 s on 16 vCPUs (Intel Xeon 6975P-C).", "Together these used 12 vCPU-minutes."]}}